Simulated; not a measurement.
{"material": "amorphous SiO₂/largely crystalline HfO₂ with an oxide layer of 50% Ca and 50% Nb, at 3.6×10¹⁴ cations/cm²", "family": "thinner and thicker dipole layers between amorphous silica and largely crystalline hafnia", "design": {"dopant": "Ca", "codopant": "Nb", "share": 50, "cations": 4}, "added_cations_1e14_per_cm2": {"Ca": 1.81, "Nb": 1.81}, "method": "Learned potentials made this structure. NEP89 quenched the two films, and PET-MAD relaxed them, and then, with every mass set to 25 u, melted the middle of the stack at 5000 K, held it at 3200 K for 4.5 ps, cooled it to 1400 K in 9 ps and then to 100 K, and relaxed it. r²SCAN at 500 eV (PAW, Γ point, dipole correction) then relaxed it for up to 12 steps, towards 0.12 eV/Å. Atoms tagged 0 stayed where the potentials put them, and those tagged 2 moved as one body. The undoped stacks' and crystalline oxides' values were calculated beforehand in the DFT code, with the same PAW files. A threshold shift is the vacuum step of a blank, which is the same stack with a layer of HfO₂, less this stack's. The blank's layer has as many cations as this one. What HSE06 adds to the blank is taken from a blank with eight. No cell was tested for whether bonds still join the silica to the hafnia.", "check_against_measurements": "At this dose the method failed its check. With La, Al and Y, mean shifts from the blank were 0.165 V off, where predicting no shift gives 0.166, though the three came out in the measured order. From the stack with no layer, which wasn't the check's zero, they were 0.05 V off. The measured values were interpolated or scaled from other doses, and the other elements and quantities are unchecked at this one. No measured shift was compared for Ca. No measured shift was compared for Nb.", "limits": "There is no silicon channel, gate metal or fixed charge, and the layer was put at the interface by hand. The potentials have no explicit long-range electrostatics. PET-MAD's energies favour large dipoles more than r²SCAN's do, so it probably exaggerates differences between layers. The slab's free faces can set its gap. The melt's height is fixed by an assumed volume for each oxide, which the added thickness mostly repeats.", "note": "This is one small glass. Its step scatters from glass to glass by 0.6 to 1.2 V, depending on the layer, so only the mean of many is a prediction. A state's shares are as the DFT code divides it among the atoms, and another division would give other shares.", "zero_of_the_shifts": "The blank only adds HfO₂ to HfO₂, which should shift nothing, yet its vacuum step lies 0.21 ± 0.05 V from that of the stack with no layer, for an unknown cause. So the zero of these shifts is unsure by about that much, and those from the blank were mostly more negative than the measured ones.", "threshold_shift_of_all_cells_V": {"mean": -0.224, "standard_error": 0.067, "cells": 128, "mean_from_the_stack_with_no_layer": -0.011}, "r2SCAN": {"vacuum_step_hafnia_less_silica_eV": -1.086, "slab_gap_eV": 4.054, "highest_filled_state_shares": {"O": 0.96, "Si": 0.0, "Hf": 0.04, "Nb": 0.0, "Ca": 0.0}, "lowest_empty_state_shares": {"O": 0.35, "Si": 0.02, "Hf": 0.04, "Nb": 0.57, "Ca": 0.02}, "threshold_shift_V": -0.512, "largest_force_left_eV_per_angstrom": 0.048, "dopants": {"Ca": {"effective_coordination_number": 4.73, "oxygen_bond_angstrom": 2.392, "share_of_its_oxygens_on_Si": 0.73, "share_of_its_oxygens_on_Hf": 0.36}, "Nb": {"effective_coordination_number": 4.65, "oxygen_bond_angstrom": 1.919, "share_of_its_oxygens_on_Si": 0.4, "share_of_its_oxygens_on_Hf": 0.5}}, "Si_O_Si_bridges": 42, "oxygens_on_one_Si": 12, "O_O_bonds": 0}, "structure_from_the_learned_potentials": {"cell_angstrom": [10.5, 10.5, 28.0], "elements": "O O Si O O Si O Si Si O O O Si O O O O O O O O O O Si O O O O O Si Si O Si Si O O O O Si O O O O Si Si O Si Si Si O O Si Si O Si O O O Si O O O Si O Si O O Si O O O Si O O Hf O O O Hf O Hf O O O O O O Hf O O Hf O O O O O Hf O Hf O Hf O Hf O Hf Hf O Hf Hf Hf O Hf O O Hf O O Hf O Hf O Hf O O O O O O O O Hf Hf O Hf O O O O Hf O Hf O O O O Nb Ca O Nb Ca O O O O O", "tags": "10111001000001111011110001100110010111100010001010000010110100100001101012122121121112211211112112221122221222212121212211221221111211122221121211111111111", "positions_angstrom": [[6.393, 7.036, 10.957], [4.267, 9.809, 8.864], [2.003, 10.304, 11.704], [1.624, 2.976, 14.058], [7.575, 0.122, 13.458], [1.011, 0.326, 6.817], [6.202, 9.382, 6.944], [7.067, 10.345, 11.943], [4.406, 6.244, 7.286], [1.91, 1.123, 5.716], [3.037, 5.492, 7.677], [6.726, 3.792, 5.256], [10.164, 8.204, 6.704], [1.1, 6.418, 10.144], [8.014, 5.982, 17.157], [5.267, 9.533, 14.416], [8.223, 3.412, 11.723], [7.624, 4.59, 7.674], [2.035, 9.139, 10.505], [5.514, 9.888, 11.88], [0.758, 0.395, 12.441], [2.787, 0.853, 10.596], [8.337, 10.475, 7.935], [10.288, 6.881, 9.246], [7.386, 8.302, 8.983], [2.125, 4.124, 9.511], [7.984, 9.137, 11.383], [5.408, 3.419, 7.538], [9.9, 5.67, 8.24], [4.608, 9.127, 12.995], [5.04, 6.406, 11.625], [10.489, 1.35, 7.523], [3.357, 1.663, 6.242], [2.268, 5.359, 10.601], [8.288, 2.269, 6.603], [2.156, 4.739, 12.158], [3.736, 6.099, 10.661], [3.551, 4.501, 14.652], [7.706, 7.832, 10.466], [9.252, 4.658, 5.752], [2.946, 2.609, 7.523], [0.332, 9.541, 6.091], [4.514, 7.542, 12.703], [2.288, 4.052, 7.852], [7.985, 3.82, 6.284], [8.599, 2.178, 9.238], [7.64, 2.59, 10.464], [4.647, 9.438, 7.323], [2.768, 10.166, 9.42], [0.233, 6.815, 6.069], [1.908, 10.267, 8.041], [6.268, 4.406, 8.527], [8.918, 1.454, 7.841], [4.84, 5.424, 5.92], [1.763, 2.302, 15.588], [10.433, 8.205, 8.319], [2.442, 6.54, 16.538], [6.473, 3.599, 9.893], [7.622, 9.087, 7.598], [9.093, 6.999, 10.361], [4.16, 0.255, 6.47], [5.475, 5.844, 8.494], [2.169, 4.544, 13.784], [4.175, 7.852, 7.076], [10.364, 5.351, 6.708], [8.543, 8.26, 6.545], [1.026, 4.237, 6.851], [0.96, 6.492, 15.763], [5.566, 5.022, 12.245], [4.233, 2.712, 5.326], [7.104, 1.171, 11.027], [5.255, 3.833, 5.941], [7.891, 7.847, 18.842], [6.625, 0.783, 22.683], [6.411, 2.418, 18.294], [6.628, 4.282, 22.693], [1.374, 0.781, 22.684], [8.339, 2.918, 17.522], [2.669, 9.523, 22.315], [7.6, 8.911, 16.505], [6.583, 6.16, 18.586], [9.395, 2.53, 20.924], [8.513, 0.682, 15.671], [2.034, 3.412, 16.741], [0.102, 5.836, 17.023], [9.066, 7.782, 22.736], [6.673, 6.029, 20.732], [4.107, 4.419, 16.671], [5.184, 9.351, 17.18], [6.67, 9.532, 20.726], [1.441, 5.992, 18.628], [0.182, 0.916, 19.089], [2.66, 9.448, 17.008], [2.608, 7.772, 18.964], [6.674, 2.539, 20.73], [0.06, 7.791, 15.569], [7.891, 4.291, 16.02], [1.422, 6.027, 20.732], [2.672, 2.526, 22.317], [6.626, 7.784, 22.685], [6.71, 9.472, 18.597], [5.964, 4.284, 19.105], [7.921, 9.529, 22.31], [4.142, 9.525, 20.924], [0.008, 0.78, 21.21], [7.922, 2.528, 22.314], [2.585, 0.871, 18.614], [7.922, 6.029, 22.317], [2.67, 6.024, 22.319], [0.007, 7.779, 21.211], [3.815, 7.776, 22.742], [4.018, 0.565, 17.205], [3.82, 4.275, 22.744], [5.068, 6.166, 17.122], [5.256, 7.777, 21.214], [0.124, 7.682, 18.967], [4.144, 6.027, 20.931], [9.475, 1.136, 17.462], [1.373, 7.776, 22.687], [0.01, 4.28, 21.214], [3.111, 4.771, 18.573], [1.328, 9.609, 18.575], [9.066, 0.777, 22.735], [9.393, 9.531, 20.918], [3.172, 9.931, 12.859], [3.814, 0.771, 22.737], [1.424, 2.536, 20.73], [6.985, 5.296, 14.501], [0.605, 4.184, 19.123], [7.803, 0.643, 18.497], [3.879, 7.822, 17.499], [5.261, 4.279, 21.218], [10.124, 9.639, 17.436], [2.237, 2.905, 18.819], [0.392, 1.581, 15.942], [4.146, 2.529, 20.93], [1.42, 9.528, 20.728], [9.07, 4.278, 22.738], [5.256, 0.777, 21.212], [5.346, 7.759, 19.1], [9.324, 7.729, 17.283], [1.377, 4.279, 22.692], [5.983, 1.088, 16.395], [9.394, 6.03, 20.928], [4.239, 2.627, 17.791], [6.915, 10.284, 15.386], [3.861, 1.746, 13.354], [3.108, 1.379, 15.49], [6.954, 3.975, 13.179], [9.692, 1.374, 13.799], [6.06, 3.737, 16.545], [1.121, 5.596, 14.427], [5.854, 2.6, 13.534], [8.502, 3.296, 14.395], [5.352, 0.693, 19.044]]}, "structure_after_r2SCAN": {"cell_angstrom": [10.5, 10.5, 28.0], "elements": "O O Si O O Si O Si Si O O O Si O O O O O O O O O O Si O O O O O Si Si O Si Si O O O O Si O O O O Si Si O Si Si Si O O Si Si O Si O O O Si O O O Si O Si O O Si O O O Si O O Hf O O O Hf O Hf O O O O O O Hf O O Hf O O O O O Hf O Hf O Hf O Hf O Hf Hf O Hf Hf Hf O Hf O O Hf O O Hf O Hf O Hf O O O O O O O O Hf Hf O Hf O O O O Hf O Hf O O O O Nb Ca O Nb Ca O O O O O", "tags": "10111001000001111011110001100110010111100010001010000010110100100001101012122121121112211211112112221122221222212121212211221221111211122221121211111111111", "positions_angstrom": [[6.384, 6.96, 10.928], [4.267, 9.809, 8.864], [1.858, 10.22, 11.642], [1.37, 3.096, 13.858], [7.276, 0.246, 13.253], [1.011, 0.326, 6.817], [6.202, 9.382, 6.944], [6.83, 10.3, 11.77], [4.406, 6.244, 7.286], [1.91, 1.123, 5.716], [3.037, 5.492, 7.677], [6.726, 3.792, 5.256], [10.164, 8.204, 6.704], [1.105, 6.452, 10.091], [7.653, 6.157, 16.937], [5.103, 9.481, 14.262], [8.077, 3.075, 11.777], [7.624, 4.59, 7.674], [1.951, 9.104, 10.416], [5.302, 9.765, 11.693], [0.627, 0.392, 12.324], [2.744, 0.803, 10.619], [8.337, 10.475, 7.935], [10.288, 6.881, 9.246], [7.386, 8.302, 8.983], [2.091, 4.11, 9.488], [7.857, 9.108, 11.384], [5.408, 3.419, 7.538], [9.9, 5.67, 8.24], [4.44, 9.042, 12.866], [4.985, 6.356, 11.523], [10.489, 1.35, 7.523], [3.357, 1.663, 6.242], [2.252, 5.388, 10.516], [8.288, 2.269, 6.603], [2.089, 4.799, 12.043], [3.707, 6.126, 10.514], [3.296, 4.644, 14.532], [7.679, 7.797, 10.459], [9.252, 4.658, 5.752], [2.946, 2.609, 7.523], [0.332, 9.541, 6.091], [4.416, 7.446, 12.62], [2.288, 4.052, 7.852], [7.985, 3.82, 6.284], [8.599, 2.178, 9.238], [7.526, 2.459, 10.4], [4.647, 9.438, 7.323], [2.762, 10.146, 9.412], [0.233, 6.815, 6.069], [1.908, 10.267, 8.041], [6.268, 4.406, 8.527], [8.918, 1.454, 7.841], [4.84, 5.424, 5.92], [1.481, 2.389, 15.369], [10.433, 8.205, 8.319], [2.038, 6.713, 16.33], [6.46, 3.586, 9.879], [7.622, 9.087, 7.598], [9.092, 7.007, 10.36], [4.16, 0.255, 6.47], [5.475, 5.844, 8.494], [1.941, 4.656, 13.65], [4.175, 7.852, 7.076], [10.364, 5.351, 6.708], [8.543, 8.26, 6.545], [1.026, 4.237, 6.851], [0.587, 6.597, 15.522], [5.417, 4.91, 12.054], [4.233, 2.712, 5.326], [6.844, 1.028, 10.715], [5.255, 3.833, 5.941], [7.547, 7.989, 18.638], [6.266, 0.919, 22.438], [6.104, 2.543, 18.105], [6.269, 4.418, 22.448], [1.015, 0.917, 22.439], [8.048, 3.044, 17.365], [2.31, 9.659, 22.07], [7.29, 9.039, 16.313], [6.222, 6.312, 18.356], [9.036, 2.666, 20.679], [8.251, 0.774, 15.438], [1.743, 3.496, 16.521], [-0.267, 5.889, 16.752], [8.707, 7.918, 22.491], [6.314, 6.165, 20.486], [3.848, 4.515, 16.513], [4.846, 9.474, 16.959], [6.311, 9.668, 20.481], [1.085, 6.106, 18.372], [-0.132, 1.069, 18.842], [2.327, 9.586, 16.763], [2.262, 7.915, 18.732], [6.315, 2.675, 20.484], [-0.345, 7.872, 15.31], [7.643, 4.427, 15.887], [1.063, 6.163, 20.486], [2.313, 2.662, 22.072], [6.267, 7.92, 22.44], [6.372, 9.612, 18.368], [5.582, 4.433, 18.868], [7.562, 9.665, 22.065], [3.783, 9.661, 20.679], [-0.351, 0.916, 20.965], [7.563, 2.664, 22.069], [2.269, 0.986, 18.385], [7.563, 6.165, 22.072], [2.311, 6.16, 22.074], [-0.352, 7.915, 20.966], [3.456, 7.912, 22.497], [3.707, 0.689, 16.976], [3.461, 4.411, 22.498], [4.727, 6.31, 16.886], [4.897, 7.913, 20.969], [-0.222, 7.779, 18.715], [3.785, 6.163, 20.686], [9.159, 1.262, 17.229], [1.014, 7.912, 22.442], [-0.348, 4.416, 20.969], [2.771, 4.892, 18.348], [1.013, 9.74, 18.329], [8.707, 0.913, 22.49], [9.034, 9.667, 20.673], [2.977, 9.788, 12.799], [3.455, 0.907, 22.492], [1.065, 2.672, 20.485], [6.679, 5.272, 14.316], [0.264, 4.311, 18.876], [7.494, 0.759, 18.276], [3.524, 7.955, 17.262], [4.902, 4.415, 20.973], [9.811, 9.761, 17.214], [1.906, 3.019, 18.597], [0.105, 1.675, 15.708], [3.787, 2.665, 20.685], [1.061, 9.664, 20.483], [8.71, 4.414, 22.492], [4.896, 0.913, 20.967], [4.99, 7.896, 18.863], [8.97, 7.867, 17.062], [1.018, 4.415, 22.447], [5.691, 1.208, 16.191], [9.035, 6.166, 20.682], [3.936, 2.728, 17.585], [6.628, 10.414, 15.185], [3.488, 1.814, 13.03], [2.826, 1.473, 15.235], [6.704, 3.85, 13.1], [9.42, 1.459, 13.559], [5.807, 3.858, 16.386], [0.836, 5.708, 14.19], [5.519, 2.53, 13.422], [8.239, 3.328, 14.323], [5.027, 0.817, 18.817]]}, "run_times": ["melt and quench of 2 cells with the learned potential PET-MAD, 64 runs (155 atoms): 2,238 to 5,243 s each on 4 vCPUs (AMD EPYC, Intel Xeon).", "r²SCAN relaxation, 128 runs (155 atoms): 98 to 640 s each on 16 vCPUs (AMD EPYC, Intel Xeon).", "HSE06 single point, 4 runs (155 atoms): 400 to 647 s each on 16 vCPUs (AMD EPYC)."]}